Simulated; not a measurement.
{"formula": "Sn3N4", "space_group": "Fd-3m", "property": "relaxed structure and ground state", "method": {"name": "vdW-DF-cx", "program": "VASP 6.6.1", "in_general": "The crystal is relaxed with density functional theory in VASP, a plane-wave PAW code, using vdW-DF-cx, a nonlocal van der Waals functional, with spin. DFT starts from a learned potential's guess (PET-MAD or PET-OMat) where that lies near the starting structure, and from the starting structure too where the guess goes far. A few collinear magnetic orders are tried wherever a moment survives, and the relaxation keeps the starting symmetry unless such an order lowers it. All this is at 0 K, for perfectly ordered crystals, without zero-point energy, spin–orbit coupling or a Hubbard U. VASP gives the energies, forces and stresses, and our own optimiser moves the atoms and the cell, with the stress corrected for the finite cutoff."}, "values": {"volume_Å3_per_atom": 13.26, "density_g_per_cm3": 7.37, "formation_energy_eV_per_atom": 0.057, "band_gap_eV": 0.44, "least_direct_gap_eV": 0.44, "magnetic_order": "none"}, "structure": {"origin_choice": 2, "cell": {"a": 9.056}, "sites": [["Sn", "8a", 0.125, 0.125, 0.125], ["Sn", "16d", 0.5, 0.5, 0.5], ["N", "32e", 0.259, 0.259, 0.259]], "relaxed_in": "vdW-DF-cx", "starting_structure": "a calculated one from the Materials Project", "before_relaxation": {"space_group": "Fd-3m", "origin_choice": 2, "cell": {"a": 9.048}, "sites": [["Sn", "8a", 0.125, 0.125, 0.125], ["Sn", "16d", 0.5, 0.5, 0.5], ["N", "32e", 0.259, 0.259, 0.259]]}}, "notes_on_the_results": {"notes": ["Relaxed Sn₃N₄: space group Fd-3m, 14 atoms in the primitive cell, 13.26 Å³ per atom, 7.37 g/cm³", "Neighbours: Sn1 has 4 N at 2.10 Å [SnN₄ tetrahedron]. Sn2 has 6 N at 2.19 Å [SnN₆ octahedron, angles 86 to 94°]. N has 4 Sn (1 at 2.10 and 3 at 2.19 Å). The shortest Sn–Sn distance is 3.20 Å.", "Formation energy: 0.057 eV per atom, from white Sn (space group I4_1/amd; vdW-DF-cx puts this form 56 meV per atom lower than grey Sn) and N₂ molecules.", "Magnetism: no moments survive from a start with parallel spins.", "Band gap (vdW-DF-cx): 0.44 eV, direct, at Γ."]}, "run_times": {"this_calculation": ["VASP, vdW-DF-cx single point, 2 runs (14 atoms): 42 s (3×3×3 k-mesh, spin-polarised, light settings) and 57 s (5×5×5 k-mesh) on 16 vCPUs (AMD EPYC).", "The learned potential PET-OMat, finite-difference Hessian to precondition DFT's relaxation (14 atoms): 10 s on 4 vCPUs (Intel Xeon).", "VASP, vdW-DF-cx relaxation (14 atoms, 4×4×4 k-mesh, 3 steps): 2.0 min on 16 vCPUs (AMD EPYC).", "VASP, vdW-DF-cx single point with band energies (14 atoms, 5×5×5 k-mesh, bands at 49 k-points): 69 s on 16 vCPUs (AMD EPYC).", "Together these used 77 vCPU-minutes."]}}